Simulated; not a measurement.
{"formula": "BiCuOSe", "space_group": "P4/nmm", "property": "surface energy and band edges", "of": {"face": "(1 0 1)", "termination": "Bi, with CuO at 0.50 Å beneath it as cut"}, "method": {"name": "r²SCAN on a slab, with HSE06 for the band edges that are marked so", "program": "dft", "known_error": "In our tests on ten faces, ionisation energies were on average 0.4 eV off in HSE06 and 0.8 in r²SCAN, and up to 1.1 and 1.7 too low (MgO), and seven faces' affinities 0.3 and 0.4 eV off on average, and up to 0.9 and 1.2; the surface energy is untested."}, "notes": ["The cut breaks 5.2 Bi–O (2.33 Å) and 5.2 Cu–Se (2.50 Å) bonds per nm², besides 10.4 Bi–Se (3.25 Å) and 5.2 Cu–Cu (2.77 Å) contacts, for the two new faces together.", "The slab is bare and stoichiometric. A learned potential (PET-OMat) chose its cut and starting positions, from which r²SCAN relaxed it, with its middle held. A reconstruction may have been missed.", "The remaining notes are on the crystal's structure and ground state.", "The ground state's two gaps alone don't show whether spin–orbit coupling has inverted the bands.", "r²SCAN puts Cu's and Ag's filled d levels too high, so such a compound's gap is typically 0.6 to 1.1 eV too narrow, and can close.", "With spin–orbit coupling a gap in r²SCAN is usually too narrow, unless the bands are inverted, so it needn't be nearer the real one than the gap without."], "caution": "Some of these results are doubtful; see the notes after them.", "values": {"surface_energy_J_per_m2": 0.49, "ionisation_energy_eV": 3.8, "electron_affinity_eV": 3.24, "ionisation_energy_hse06_eV": 4.21, "electron_affinity_hse06_eV": 3.07, "gap_at_face_eV": 0.56, "tensile_surface_stress_averaged_over_directions_N_per_m": 0.4, "outer_atoms_move_out_from_slab_middle_A": {"Bi": -0.19}}, "structure": {"origin_choice": 2, "cell": {"a": 3.916, "c": 9.035}, "sites": [["Bi", "2c", 0.25, 0.25, 0.3612], ["Cu", "2a", 0.75, 0.25, 0], ["O", "2b", 0.75, 0.25, 0.5], ["Se", "2c", 0.25, 0.25, 0.8276]], "relaxed_in": "r²SCAN", "starting_structure": "a calculated one from the Materials Project", "slab": {"atoms": 40, "thickness_A": 18.0, "surface_cell": {"a": 3.92, "b": 9.85, "gamma": 90.0}}}, "ground_state": {"method": "r²SCAN", "program": "dft", "energy_above_hull_meV_per_atom": 0, "magnetic_order": "none"}, "notes_on_the_results": {"notes": ["The values leave out spin–orbit coupling, which takes the crystal's gap from 0.56 to 0.21 eV, and can move both band edges. If it inverts the bands, the real face may have states that cross the gap.", "Another cut of this face gives 0.6 J/m²."]}, "run_times": {"this_property": ["The learned potential PET-OMat, first guess at the structure, which DFT may not use (8 atoms): 7 s on 4 vCPUs (Intel Xeon).", "The learned potential PET-OMat, screening and relaxations of candidate slabs, 3 runs (at most 128 atoms): from 29 s (1 face) to 4.6 min (12 faces) on 16 vCPUs, summing to 5.8 min.", "r²SCAN relaxation in a fixed cell, 8 runs (cell with vacuum): from 21 s (24 atoms, 18 k-points, 6 steps) to 70 s (48 atoms, 12 k-points, 6 steps) on 16 vCPUs (AMD EPYC), summing to 5.6 min.", "r²SCAN single point, 8 runs: from 9 s (8 atoms, 288 k-points) to 58 s (32 atoms, 24 k-points, cell with vacuum) on 4 vCPUs, summing to 3.7 min.", "r²SCAN single point, 7 runs (cell with vacuum): from 15 s (24 atoms, 24 k-points) to 39 s (48 atoms, 24 k-points) on 16 vCPUs (AMD EPYC), summing to 3.0 min.", "r²SCAN single point with band energies, 4 runs (bands at 21 k-points, cell with vacuum): from 49 s (40 atoms, 24 k-points) to 73 s (48 atoms, 24 k-points) on 16 vCPUs (AMD EPYC), summing to 3.8 min.", "r²SCAN single point with band energies, 2 runs (8 atoms, bands at 1 k-point): 7 s (147 k-points) and 8 s (128 k-points) on 4 vCPUs (AMD EPYC).", "HSE06 single point with band energies (8 atoms, 147 k-points, bands at 6 k-points): 34 s on 16 vCPUs (AMD EPYC).", "HSE06 single point, 4 runs (10 k-points, cell with vacuum): from 5.0 min (24 atoms) to 27 min (32 atoms) on 16 vCPUs (AMD EPYC), summing to 45 min.", "Together these used 17 vCPU-hours.", "These runs were for 4 cuts of its faces together."]}}